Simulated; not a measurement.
{"formula": "BaSrZrSnO6", "space_group": "F-43m", "property": "Seebeck coefficient against doping and temperature", "of": {"carriers": "electrons"}, "method": {"name": "Boltzmann equation at a constant relaxation time, on r²SCAN's bands with spin–orbit coupling", "program": "The DFT code and BoltzTraP2 26.3.1", "known_error": "In our only tests with gaps over 1 eV in r²SCAN, on three oxides and TiCoSb, whose gaps reach 2.2 eV, it fell short of all 14 measured coefficients, typically by a third."}, "notes": ["BoltzTraP2 interpolated the bands from 75 k-points that symmetry leaves distinct, and misses further points near the edges by about 2 meV.", "Each mass is that of one parabolic band with as many electrons and the same conductivity or Seebeck coefficient.", "While one sign of carrier conducts, the coefficient depends on how the relaxation time changes with energy, and not on its length. The second set of values has scattering in proportion to the density of states, which in doped crystals missed measurements by more, nearly always falling short, and sometimes had the wrong sign.", "Doping only moves the Fermi level in the static crystal's bands, which is crude at 10²¹ per cm³. Phonon drag and polarons are left out, and whether the crystal can be so doped or so heated isn't calculated.", "The remaining notes are on the crystal's structure and ground state.", "The gap in r²SCAN is typically 20 to 30% too narrow, by our tests."], "caution": "Some of these results are doubtful; see the notes after them.", "values": {"net_doping_per_cm3": [1e+18, 1e+19, 1e+20, 1e+21], "seebeck_coefficient_microvolt_per_K": {"300 K": [-504, -309, -147, -74], "600 K": [-653, -456, -272, -138], "900 K": [-750, -552, -359, -193]}, "seebeck_coefficient_with_scattering_by_density_of_states_microvolt_per_K": {"300 K": [-432, -238, -64, 3], "600 K": [-537, -339, -150, -16], "900 K": [-618, -420, -226, -61]}, "conductivity_over_relaxation_time_1e18_per_ohm_m_s": {"300 K": [0.056, 0.56, 5.2, 32], "600 K": [0.041, 0.4, 3.8, 27], "900 K": [0.028, 0.28, 2.7, 22]}, "fermi_level_above_the_conduction_band_bottom_eV": {"300 K": [-0.08, -0.02, 0.06, 0.19], "600 K": [-0.25, -0.13, 0.0, 0.16], "900 K": [-0.46, -0.28, -0.1, 0.1]}, "conductivity_mass_in_electron_masses": {"300 K": [0.5, 0.5, 0.54, 0.88], "600 K": [0.7, 0.7, 0.74, 1.0], "900 K": [1.0, 1.0, 1.0, 1.3]}, "seebeck_mass_in_electron_masses": {"300 K": [1.1, 1.1, 1.3, 2.5], "600 K": [1.7, 1.7, 1.9, 2.7], "900 K": [2.4, 2.4, 2.5, 3.0]}, "highest_power_factor_over_relaxation_time_1e10_W_per_m_K2_s": {"300 K": 17, "600 K": 52, "900 K": 83}, "doping_at_that_power_factor_per_cm3": {"300 K": 1e+21, "600 K": 1e+21, "900 K": 1e+21}, "seebeck_coefficient_at_that_power_factor_microvolt_per_K": {"300 K": -75, "600 K": -138, "900 K": -193}, "with_a_coefficient_of_at_least_100_microvolt_per_K": {"highest_power_factor_over_relaxation_time_1e10_W_per_m_K2_s": {"300 K": 15}, "doping_at_that_power_factor_per_cm3": {"300 K": 4e+20}, "seebeck_coefficient_at_that_power_factor_microvolt_per_K": {"300 K": -100}}, "gap_of_these_bands_eV": 5.04}, "structure": {"cell": {"a": 8.27}, "sites": [["Ba", "4a", 0, 0, 0], ["Sr", "4b", 0.5, 0.5, 0.5], ["Zr", "4c", 0.25, 0.25, 0.25], ["Sn", "4d", 0.75, 0.75, 0.75], ["O", "24g", 0.5016, 0.25, 0.25]], "relaxed_in": "r²SCAN", "starting_structure": "a calculated one from the Materials Project"}, "ground_state": {"method": "r²SCAN", "program": "dft", "energy_above_hull_meV_per_atom": 20, "magnetic_order": "none"}, "notes_on_the_results": {"notes": ["The bands have a gap of 5.04 eV, against a gap of 5.04 eV without spin–orbit coupling.", "Within 0.3 eV of their bottom, the conduction bands have minima at X (3 valleys), at Γ (one valley, 0.07 eV higher), at Γ (one valley, shared by 2 bands, 0.12 eV higher) and at Γ (one valley, 0.20 eV higher). Valleys with a barrier of under 15 meV between them count as one.", "The highest power factor is sought among the dopings of 10¹⁷ to 10²¹ per cm³ that give the coefficient the carriers' own sign, and leave the Fermi level within 0.5 eV of the gap. At 600 and 900 K it is still rising at one of those limits. At 300 K its coefficient is under 100 μV/K in size, so the carriers' own conduction of heat would leave a poor thermoelectric."]}, "run_times": {"this_property": ["r²SCAN+SOC single point with band energies, 2 runs (10 atoms, 4×4×4 k-mesh): 21 s (bands at 16 k-points) and 35 s (bands at 20 k-points) on 4 vCPUs.", "r²SCAN+SOC single point with band energies (10 atoms, 4×4×4 k-mesh, bands at 63 k-points): 28 s on 16 vCPUs (Intel Xeon).", "BoltzTraP2, band interpolation and Boltzmann transport (10 atoms, 30 bands, 75 irreducible k-points): 18 s on 4 vCPUs (AMD EPYC).", "BoltzTraP2, band interpolation and search for valleys (10 atoms, 30 bands, 75 irreducible k-points): 6 s on 4 vCPUs (AMD EPYC).", "Together these used 13 vCPU-minutes."]}}